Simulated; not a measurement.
{"formula": "Sr4PBr5", "space_group": "C2/m", "property": "refractive index and optical absorption", "method": {"name": "r²SCAN+rVV10 by independent particles, moved to HSE06's gap, without excitons, local fields, phonons or spin–orbit coupling", "program": "dft", "known_error": "In our tests on 54 crystals with direct gaps over 1.2 eV, it missed the refractive index measured below the gap by 3% on average, while Abbe numbers were about a quarter too high, and absorption near the edge was often only half the measured."}, "notes": ["The onsets share the error of HSE06's gap. In our tests on 150 semiconductors to which it gave 1 to 4 eV, HSE06 missed the measured gap by 0.3 eV on average, and was up to about 1 eV too narrow in ionic ones.", "Coordinates of k are in the reciprocal axes of the conventional cell.", "The remaining notes are on the crystal's structure and ground state.", "The gap of a halide in r²SCAN+rVV10 is typically 25 to 35% too narrow, by our tests."], "values": {"refractive_index_at_long_wavelengths": 1.92, "electronic_permittivity": 3.67, "refractive_index_at_589_nm": 2.01, "refractive_index_at_589_nm_by_polarisation": {"perpendicular to the ab plane": 1.98, "along a": 2.01, "along b": 2.04}, "birefringence_at_long_wavelengths": 0.035, "birefringence_at_589_nm": 0.064, "abbe_number": 11, "onset_of_direct_absorption_at_1_per_μm_eV": 2.81, "onset_above_band_gap_eV": 0.02, "onset_of_direct_absorption_at_10_per_μm_eV": 3.56, "direct_absorption_at_589_nm_per_μm": 0, "efficiency_of_an_ideal_solar_cell_0.5_μm_thick_by_direct_absorption_percent": 6.6}, "structure": {"cell": {"a": 19.158, "b": 4.462, "c": 8.559, "beta": 108.11}, "sites": [["Sr", "4i", 0.1653, 0, 0.1195], ["Sr", "4i", 0.4973, 0, 0.7603], ["P", "2a", 0, 0, 0], ["Br", "2c", 0, 0, 0.5], ["Br", "4i", 0.3316, 0, 0.136], ["Br", "4i", 0.329, 0, 0.6382]], "relaxed_in": "r²SCAN+rVV10", "starting_structure": "a calculated one from the Open Quantum Materials Database"}, "ground_state": {"method": "r²SCAN+rVV10", "program": "dft", "energy_above_hull_meV_per_atom": 19, "magnetic_order": "none"}, "notes_on_the_results": {"notes": ["Every transition is moved up by 0.50 eV, which makes the least direct gap 2.80 eV, as in HSE06. That is also its band gap, to within 0.02 eV.", "The transition across r²SCAN+rVV10's least direct gap, at the zone-boundary point k = (1, 0, 0), is weak: its Kane energy 2|p|²/m is 0.99 eV, as a mean over polarisations. The first transition at that point whose mean Kane energy is 1 eV or more lies 1.83 eV higher.", "Some polarisation reaches 1 per μm at 2.80 eV, and at 3.25 eV all of them do, a spread of 0.45 eV. The first polarisation lies along b and the last perpendicular to the bc plane, 90° apart.", "Up to 10 eV, the mean ε₂, smoothed by 0.1 eV, has peaks of 2.7 at 4.1 eV and 4.2 at 8.0 eV.", "Sunlight (AM1.5G) offers 3.2 mA/cm² above the band gap of 2.79 eV, of which a film 500 nm thick on a mirror, with no reflection at its front, absorbs 2.9. With only the radiative loss of a perfect absorber with that gap, a film's efficiency would be 6.6%."]}, "run_times": {"this_property": ["HSE06 single point with band energies (10 atoms, 36 k-points, bands at 5 k-points): 20 s on 16 vCPUs (Intel Xeon).", "r²SCAN+rVV10 single point with independent-particle optics (10 atoms, 60 k-points, 30-point k-mesh for the optics, 120 bands, k·p interpolation between the k-points): 80 s on 4 vCPUs (Intel Xeon).", "r²SCAN+rVV10 single point with independent-particle optics (10 atoms, 60 k-points, 1 k-point for the optics, 41 empty bands): 42 s on 4 vCPUs (Intel Xeon).", "Together these used 13 vCPU-minutes."]}}